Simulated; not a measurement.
{"formula": "Pd5In", "space_group": "C2/m", "property": "orbital make-up of the electronic states", "method": {"name": "r²SCAN, with Löwdin's projections of the states", "program": "our DFT code", "known_error": "In our tests on 61 crystals, our DFT code and VASP agreed within 0.05 eV on a centre and 1 point on a share nine times in ten, but another choice of orbitals often changes a share by 10 to 60% of itself, and typically moves a centre by 0.1 eV, or by 0.3 for an early metal's d and 0.7 for a metal's p."}, "notes": ["Our DFT code projects the states on free atoms' orbitals, made orthogonal by Löwdin's method, and our own script averages over energy, so counts and shares are approximate.", "A shell's centre is the mean energy of the middle 80% of its filled states, over all its element's atoms, and its marks are the means around their 10% and 90% points. Its count includes its share of the bonds, so a formally empty shell has one too.", "Energies are from the Fermi level, and states are counted down to −12 eV, or −17 for In 5s and In 5p. A shell may have gaps between its marks, so its centre is a mean and needn't be a level. Weight in a distant band can pull a mark far out, and the centre too.", "Densities of states are of both spins, and are converged to about 5%, except beside narrow peaks and in dips. Those at the Fermi level are averaged over about 0.1 eV, so beside a steep edge they take in its tail.", "The rest of the states lies in shells that aren't named, such as most elements' outer s, or in no orbital, as between the atoms. Most metals' empty p shells aren't projected on, so their neighbours' counts and shares take in part of that weight.", "These states are calculated without spin–orbit coupling, which would split In 5p."], "structure": {"cell": {"a": 8.862, "b": 3.974, "c": 5.614, "beta": 108.82}, "sites": [["Pd", "2a", 0, 0, 0], ["Pd", "4i", 0.3316, 0, 0.1657], ["Pd", "4i", 0.3345, 0, 0.6701], ["In", "2c", 0, 0, 0.5]], "relaxed_in": "r²SCAN", "starting_structure": "a calculated one from the Alexandria database"}, "values": {"filled_shells": {"Pd 4d": {"electrons_per_atom": 9.3, "centre_eV": -2.45, "lower_mark_eV": -4.4, "upper_mark_eV": -0.6}, "In 5s": {"electrons_per_atom": 1.1, "centre_eV": -6.4, "lower_mark_eV": -7.7, "upper_mark_eV": -1.9}, "In 5p": {"electrons_per_atom": 1.9, "centre_eV": -3.62, "lower_mark_eV": -5.3, "upper_mark_eV": -1.2}}, "states_at_the_fermi_level_per_eV_per_atom": 0.69, "mean_states_per_eV_per_atom_in_ranges_from_the_fermi_level": {"−1.5 to 0 eV": 1.59, "−0.3 to 0 eV": 1.19, "0 to 0.3 eV": 0.47, "0 to 1.5 eV": 0.34}, "shares_at_the_fermi_level_percent": {"Pd 4d": 86, "In 5p": 4, "In 5s": 2, "the rest": 7}, "states_at_the_fermi_level_per_eV_per_atom_of_its_element": {"Pd 4d": 0.72, "In 5s": 0.084, "In 5p": 0.18}}, "ground_state": {"method": "r²SCAN", "program": "our DFT code", "energy_above_hull_meV_per_atom": 4, "magnetic_order": "none"}, "notes_on_the_results": {"notes": ["Within 1.5 eV of the Fermi level the density of states, per eV and atom and averaged over about 0.1 eV, is highest (1.97) at −0.80 eV. Within 1.5 eV of the Fermi level it is lowest (0.25) at the upper end of that range."]}, "run_times": {"this_property": ["Our DFT code, r²SCAN single point with density of states (6 atoms, 700 k-points, 4,212-point k-mesh for the density of states): 28 s on 16 vCPUs (AMD EPYC)."]}}